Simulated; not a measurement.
{"material": "Zn(0001) on Nb₂O₅(111) (B-type pentoxide structure)", "family": "metal films on oxides and halides", "design": {"metal": "Zn(0001)", "substrate": "Nb2O5(111)"}, "interface": "Zn(0001) on Nb₂O₅(111) (B-type pentoxide structure)", "metal_structure": "hcp", "model": "A clean film on a clean face, at 0 K. It is strained to a common cell with at least six of its atoms to a layer, and never to a smaller one or a multiple of that, even where the two lattices match, so it usually meets the face at many different sites. The work of adhesion is the work to part them, or twice the metal's surface energy if that is less. The contact angle follows from it by the Young–Dupré equation.", "method": "r²SCAN+rVV10 with PAW at 450 eV, in the DFT code. The learned potential PET-MAD searched for the face's reconstruction and the film's placing, and DFT relaxed the lowest that it found, with the ceramic's lower half held and the film's outer layers rigid. There is no dipole correction. Each material's crystal and surface energy, and an insulator's band edges, were calculated once beforehand, and aren't among this design's timed runs.", "check_against_measurements": {"summary": "The work of adhesion was compared with published wetting, mostly read at second hand (Harding 1970, Ogino 1973, Li 1992, Gladkikh 2015, and others). Nearly all is of liquid drops, whose works were divided by 0.78, the median ratio of the liquids' measured tensions to the calculated surface energies. On 46 pairs, changes were 0.73 J/m² off, against 0.84 for predicting none, but changes of substrate alone were no better than predicting none, and Fe, Co and Ni on silica came out about 1 J/m² too low. So the least change is supported only for a change of metal. A single contact angle, fitted to all pairs, does better, at 0.60. Pairs that reacted in the laboratory were left out, though some are allowed here, such as Ti on MgO. The angle was not scored, and the height and the barrier are unchecked. Three pairs that were found later, on Y₂O₃ and BaTiO₃, were missed by 0.4 to 0.6 J/m², and leave those figures nearly as they are. Only 16 of the listed crystals were compared, so the rest are unchecked, as are films of Sb, Bi and compounds.", "properties": {"work of adhesion": {"bar": "missed, with an error in a change of 0.73 J/m² where at most 0.45 was allowed, and 73% of signs right where 80% were needed", "least_change_taken_as_resolved": "0.8 J/m²"}}, "failed": {"a work of adhesion's change between two substrates": "an error in a change of 0.68 J/m², against a bar of 0.45 and 0.60 for predicting no change"}}, "warnings": ["A barrier below about 1 eV may be no barrier at all, since r²SCAN's Fermi level stops near its own conduction edge, which lies up to 0.8 eV below HSE06's.", "There is no Hubbard U, and no spin unless the metal is a magnet, so electrons that pass to the oxide's cations are poorly described."], "work_of_adhesion_J_per_m2": 0.48, "work_to_part_J_per_m2": 0.48, "work_to_part_before_sides_relax_J_per_m2": 0.68, "work_to_part_by_PET_MAD_J_per_m2": 0.35, "given_back_as_sides_relax_J_per_m2": {"film": 0.08, "ceramic": 0.11}, "contact_angle_degrees": 99, "metal_surface_energy_J_per_m2": 0.58, "ceramic_surface_energy_mean_of_both_faces_J_per_m2": 0.99, "first_layer_above_highest_ceramic_atom_angstrom": 2.3, "first_layer_to_nearest_ceramic_atom": {"Zn–O": {"least_angstrom": 2.04, "mean_angstrom": 3.07, "film_atoms": 17, "film_atoms_near_the_least": 3, "near_means_within_angstrom": 0.35}, "Zn–Nb": {"least_angstrom": 3.18, "mean_angstrom": 3.82, "film_atoms": 17, "film_atoms_near_the_least": 4, "near_means_within_angstrom": 0.35}}, "in_the_top_angstrom_of_a_cell_of_the_bare_face": "5 O and 2 Nb", "area_angstrom2": 100.8, "film_principal_strains": [0.0156, -0.0163], "angle_as_laid_between_film_shortest_in_plane_bond_and_face_shortest_repeat_degrees": 19.4, "k_mesh": [4, 2, 1], "electron_barrier_with_HSE06_edges_eV": 0.52, "ceramic_HSE06_gap_on_its_mesh_eV": 4.18, "barrier_range_over_the_middle_atoms_eV": 0.39, "barrier_definition": "The bulk's HSE06 conduction edge, lined up on the electrostatic potential at the slab's middle atoms, less the slab's r²SCAN+rVV10 Fermi level. The range is the span of those atoms' line-ups. That span is between single sites of a thin, relaxed slab, and isn't the mean's error. In 173 test designs the innermost atoms alone moved the mean by at most about 0.25 eV.", "bulk_HSE06_and_r2SCAN_edges_seconds_on_16_CPUs": 34, "crystals": ["Nb₂O₅ is indexed in C2/c, with a = 12.775 Å, b = 4.868 Å, c = 5.549 Å, β = 105.1°, as DFT relaxed it. It started from the Crystallography Open Database's entry 1528678, which PET-MAD relaxed first."], "structure_relaxed_by_PET_MAD": {"cell_angstrom": [[6.835, 0.0, 0.0], [-0.772, 14.743, 0.0], [0.0, 0.0, 30.321]], "elements": ["O", "O", "O", "O", "O", "O", "O", "O", "Nb", "Nb", "Nb", "Nb", "O", "O", "O", "O", "Nb", "Nb", "Nb", "Nb", "O", "O", "O", "O", "O", "O", "O", "O", "O", "O", "O", "O", "O", "O", "O", "O", "Nb", "Nb", "Nb", "Nb", "O", "O", "O", "O", "Nb", "Nb", "Nb", "Nb", "O", "O", "O", "O", "O", "O", "O", "O", "O", "O", "O", "O", "O", "O", "O", "O", "Nb", "Nb", "Nb", "Nb", "O", "O", "O", "O", "Nb", "Nb", "Nb", "Nb", "O", "O", "O", "O", "O", "O", "O", "O", "Zn", "Zn", "Zn", "Zn", "Zn", "Zn", "Zn", "Zn", "Zn", "Zn", "Zn", "Zn", "Zn", "Zn", "Zn", "Zn", "Zn", "Zn", "Zn", "Zn", "Zn", "Zn", "Zn", "Zn", "Zn", "Zn", "Zn", "Zn", "Zn", "Zn", "Zn", "Zn", "Zn", "Zn", "Zn", "Zn", "Zn", "Zn", "Zn", "Zn", "Zn", "Zn", "Zn", "Zn", "Zn", "Zn", "Zn", "Zn", "Zn", "Zn", "Zn", "Zn", "Zn", "Zn", "Zn", "Zn", "Zn", "Zn", "Zn", "Zn", "Zn", "Zn", "Zn", "Zn", "Zn", "Zn", "Zn", "Zn"], "positions_angstrom": [[2.577, 1.034, 5.5], [2.191, 8.405, 5.5], [-0.389, 14.46, 5.932], [-0.003, 7.089, 5.932], [0.567, 2.934, 6.226], [0.181, 10.305, 6.226], [4.447, 2.813, 6.386], [4.061, 10.184, 6.386], [2.459, 2.632, 6.434], [2.073, 10.003, 6.434], [2.106, 6.618, 6.453], [1.72, 13.99, 6.453], [2.406, 4.895, 5.97], [2.02, 12.266, 5.97], [5.759, 5.018, 7.196], [5.373, 12.39, 7.196], [5.933, 3.211, 7.415], [5.547, 10.582, 7.415], [5.808, 6.946, 7.417], [5.422, 14.318, 7.417], [3.912, 7.046, 7.075], [3.526, 14.417, 7.075], [1.11, 6.429, 7.998], [0.724, 13.801, 7.998], [2.33, 2.026, 8.12], [1.944, 9.398, 8.12], [6.578, 1.318, 8.31], [6.192, 8.69, 8.31], [0.539, 3.811, 9.027], [0.153, 11.182, 9.027], [4.784, 3.158, 9.089], [4.398, 10.53, 9.089], [5.743, 6.174, 9.51], [5.357, 13.545, 9.51], [2.858, 5.498, 9.834], [2.472, 12.87, 9.834], [0.945, 5.501, 9.843], [0.559, 12.872, 9.843], [1.108, 1.869, 9.9], [0.722, 9.241, 9.9], [1.449, 0.139, 10.266], [1.063, 7.511, 10.266], [4.326, 0.739, 10.394], [3.94, 8.11, 10.394], [4.298, 6.377, 10.751], [3.922, 13.738, 10.737], [4.459, 2.753, 10.776], [4.041, 10.146, 10.79], [2.538, 2.738, 10.841], [2.119, 10.128, 10.817], [6.452, 2.118, 11.117], [6.081, 9.456, 11.231], [0.552, 5.086, 11.591], [0.2, 12.477, 11.603], [4.832, 4.431, 11.677], [4.45, 11.81, 11.663], [5.616, 6.987, 12.426], [5.214, 14.3, 12.342], [2.994, 6.187, 12.486], [2.642, 13.533, 12.549], [4.397, 1.787, 12.858], [3.838, 9.178, 12.708], [1.516, 1.21, 13.004], [1.044, 8.639, 13.654], [6.408, 1.288, 13.19], [6.035, 8.731, 13.214], [6.253, 5.01, 13.246], [5.927, 12.469, 13.253], [6.492, 3.211, 13.587], [6.072, 10.674, 13.541], [2.694, 3.488, 14.499], [2.521, 10.913, 14.523], [2.952, 1.731, 13.994], [2.869, 9.107, 14.238], [2.847, 5.584, 14.145], [2.547, 12.999, 14.222], [0.852, 5.563, 14.302], [0.543, 12.958, 14.332], [4.736, 5.277, 14.424], [4.422, 12.806, 14.485], [6.312, 0.843, 14.917], [4.979, 8.684, 14.815], [2.412, 14.88, 15.06], [2.817, 7.249, 15.105], [5.568, 6.303, 17.677], [7.502, 8.009, 17.714], [7.013, 10.575, 17.618], [6.498, 13.212, 17.588], [5.854, 15.756, 16.851], [5.375, 18.384, 17.571], [9.958, 7.123, 17.18], [9.524, 9.691, 17.692], [8.938, 12.338, 17.733], [8.429, 14.909, 17.13], [7.798, 17.434, 17.584], [8.048, 5.37, 17.658], [5.164, 8.855, 16.821], [11.412, 11.438, 17.544], [10.891, 14.058, 17.757], [10.338, 16.648, 17.757], [9.736, 19.262, 17.67], [6.6, 5.074, 20.07], [8.536, 6.808, 20.042], [7.994, 9.405, 20.059], [7.455, 12.019, 20.042], [6.909, 14.628, 20.049], [6.368, 17.196, 20.024], [10.976, 5.957, 20.06], [10.465, 8.527, 20.044], [9.935, 11.131, 20.027], [9.361, 13.76, 20.087], [8.807, 16.336, 20.02], [8.284, 18.943, 20.046], [6.06, 7.69, 20.097], [5.536, 10.263, 20.036], [5.009, 12.881, 20.08], [11.298, 15.486, 20.106], [10.752, 18.082, 20.076], [5.6, 6.239, 22.451], [7.52, 7.973, 22.451], [6.981, 10.575, 22.451], [6.443, 13.177, 22.451], [5.905, 15.778, 22.451], [5.366, 18.38, 22.451], [9.977, 7.106, 22.451], [9.439, 9.708, 22.451], [8.901, 12.309, 22.451], [8.362, 14.911, 22.451], [7.824, 17.513, 22.451], [8.058, 5.372, 22.451], [5.062, 8.84, 22.451], [11.359, 11.442, 22.451], [10.82, 14.044, 22.451], [10.282, 16.645, 22.451], [9.744, 19.247, 22.451], [6.599, 5.082, 24.821], [8.518, 6.817, 24.821], [7.98, 9.419, 24.821], [7.442, 12.02, 24.821], [6.903, 14.622, 24.821], [6.365, 17.224, 24.821], [10.976, 5.95, 24.821], [10.438, 8.551, 24.821], [9.9, 11.153, 24.821], [9.361, 13.755, 24.821], [8.823, 16.356, 24.821], [8.285, 18.958, 24.821], [6.06, 7.684, 24.821], [5.522, 10.286, 24.821], [4.984, 12.888, 24.821], [11.281, 15.489, 24.821], [10.742, 18.091, 24.821]]}, "structure_relaxed_by_DFT": {"cell_angstrom": [[6.835, 0.0, 0.0], [-0.772, 14.743, 0.0], [0.0, 0.0, 30.321]], "elements": ["O", "O", "O", "O", "O", "O", "O", "O", "Nb", "Nb", "Nb", "Nb", "O", "O", "O", "O", "Nb", "Nb", "Nb", "Nb", "O", "O", "O", "O", "O", "O", "O", "O", "O", "O", "O", "O", "O", "O", "O", "O", "Nb", "Nb", "Nb", "Nb", "O", "O", "O", "O", "Nb", "Nb", "Nb", "Nb", "O", "O", "O", "O", "O", "O", "O", "O", "O", "O", "O", "O", "O", "O", "O", "O", "Nb", "Nb", "Nb", "Nb", "O", "O", "O", "O", "Nb", "Nb", "Nb", "Nb", "O", "O", "O", "O", "O", "O", "O", "O", "Zn", "Zn", "Zn", "Zn", "Zn", "Zn", "Zn", "Zn", "Zn", "Zn", "Zn", "Zn", "Zn", "Zn", "Zn", "Zn", "Zn", "Zn", "Zn", "Zn", "Zn", "Zn", "Zn", "Zn", "Zn", "Zn", "Zn", "Zn", "Zn", "Zn", "Zn", "Zn", "Zn", "Zn", "Zn", "Zn", "Zn", "Zn", "Zn", "Zn", "Zn", "Zn", "Zn", "Zn", "Zn", "Zn", "Zn", "Zn", "Zn", "Zn", "Zn", "Zn", "Zn", "Zn", "Zn", "Zn", "Zn", "Zn", "Zn", "Zn", "Zn", "Zn", "Zn", "Zn", "Zn", "Zn", "Zn", "Zn"], "positions_angstrom": [[2.577, 1.034, 5.5], [2.191, 8.405, 5.5], [-0.389, 14.46, 5.932], [-0.003, 7.089, 5.932], [0.567, 2.934, 6.226], [0.181, 10.305, 6.226], [4.447, 2.813, 6.386], [4.061, 10.184, 6.386], [2.459, 2.632, 6.434], [2.073, 10.003, 6.434], [2.106, 6.618, 6.453], [1.72, 13.99, 6.453], [2.406, 4.895, 5.97], [2.02, 12.266, 5.97], [5.759, 5.018, 7.196], [5.373, 12.39, 7.196], [5.933, 3.211, 7.415], [5.547, 10.582, 7.415], [5.808, 6.946, 7.417], [5.422, 14.318, 7.417], [3.912, 7.046, 7.075], [3.526, 14.417, 7.075], [1.11, 6.429, 7.998], [0.724, 13.801, 7.998], [2.33, 2.026, 8.12], [1.944, 9.398, 8.12], [6.578, 1.318, 8.31], [6.192, 8.69, 8.31], [0.539, 3.811, 9.027], [0.153, 11.182, 9.027], [4.784, 3.158, 9.089], [4.398, 10.53, 9.089], [5.743, 6.174, 9.51], [5.357, 13.545, 9.51], [2.858, 5.498, 9.834], [2.472, 12.87, 9.834], [0.945, 5.501, 9.843], [0.559, 12.872, 9.843], [1.108, 1.869, 9.9], [0.722, 9.241, 9.9], [1.449, 0.139, 10.266], [1.063, 7.511, 10.266], [4.326, 0.739, 10.394], [3.94, 8.11, 10.394], [4.298, 6.391, 10.773], [3.913, 13.745, 10.758], [4.456, 2.76, 10.792], [4.048, 10.15, 10.817], [2.535, 2.744, 10.822], [2.124, 10.125, 10.815], [6.455, 2.134, 11.081], [6.089, 9.478, 11.161], [0.561, 5.08, 11.574], [0.2, 12.482, 11.582], [4.838, 4.426, 11.652], [4.468, 11.819, 11.637], [5.613, 6.956, 12.366], [5.217, 14.306, 12.311], [2.998, 6.204, 12.44], [2.645, 13.544, 12.476], [4.405, 1.821, 12.83], [3.931, 9.241, 12.72], [1.521, 1.251, 12.991], [1.049, 8.667, 13.604], [6.413, 1.29, 13.183], [6.013, 8.719, 13.222], [6.243, 5.026, 13.252], [5.91, 12.468, 13.265], [6.492, 3.226, 13.575], [6.094, 10.679, 13.539], [2.675, 3.563, 14.392], [2.459, 10.989, 14.385], [2.955, 1.772, 13.997], [2.817, 9.152, 14.236], [2.836, 5.623, 14.121], [2.523, 13.023, 14.175], [0.83, 5.634, 14.27], [0.516, 13.042, 14.286], [4.738, 5.314, 14.396], [4.416, 12.817, 14.443], [6.302, 0.828, 14.878], [5.074, 8.586, 14.8], [2.451, 14.878, 14.959], [2.821, 7.282, 15.035], [5.597, 6.246, 17.408], [7.514, 7.98, 17.479], [7.007, 10.57, 17.393], [6.486, 13.181, 17.391], [5.886, 15.745, 16.875], [5.373, 18.36, 17.367], [9.981, 7.088, 17.193], [9.487, 9.704, 17.364], [8.934, 12.309, 17.516], [8.388, 14.902, 17.23], [7.81, 17.464, 17.399], [8.048, 5.352, 17.418], [5.127, 8.84, 16.85], [11.408, 11.433, 17.366], [10.874, 14.03, 17.529], [10.321, 16.636, 17.527], [9.748, 19.231, 17.45], [6.598, 5.081, 19.803], [8.535, 6.812, 19.777], [7.986, 9.407, 19.797], [7.446, 12.011, 19.805], [6.898, 14.628, 19.814], [6.361, 17.207, 19.787], [10.981, 5.953, 19.814], [10.461, 8.531, 19.732], [9.929, 11.123, 19.768], [9.357, 13.758, 19.824], [8.805, 16.344, 19.8], [8.283, 18.951, 19.798], [6.056, 7.684, 19.826], [5.531, 10.259, 19.797], [4.999, 12.875, 19.818], [11.295, 15.487, 19.83], [10.748, 18.088, 19.817], [5.606, 6.231, 22.155], [7.525, 7.966, 22.155], [6.987, 10.567, 22.155], [6.449, 13.169, 22.155], [5.91, 15.771, 22.155], [5.372, 18.372, 22.155], [9.983, 7.098, 22.155], [9.445, 9.7, 22.155], [8.906, 12.302, 22.155], [8.368, 14.904, 22.155], [7.83, 17.505, 22.155], [8.063, 5.364, 22.155], [5.067, 8.833, 22.155], [11.364, 11.435, 22.155], [10.826, 14.036, 22.155], [10.288, 16.638, 22.155], [9.749, 19.24, 22.155], [6.604, 5.075, 24.525], [8.524, 6.81, 24.525], [7.986, 9.411, 24.525], [7.447, 12.013, 24.525], [6.909, 14.614, 24.525], [6.371, 17.216, 24.525], [10.982, 5.942, 24.525], [10.443, 8.544, 24.525], [9.905, 11.146, 24.525], [9.367, 13.747, 24.525], [8.828, 16.349, 24.525], [8.29, 18.95, 24.525], [6.066, 7.677, 24.525], [5.528, 10.278, 24.525], [4.989, 12.88, 24.525], [11.286, 15.482, 24.525], [10.748, 18.083, 24.525]]}, "run_times": ["search of a film's placings with PET-MAD (152 atoms): 223 s on 16 vCPUs (AMD EPYC).", "r²SCAN+rVV10 relaxation of a slab, 5 runs (68 to 152 atoms): 87 to 717 s each on 16 vCPUs (AMD EPYC).", "r²SCAN+rVV10 levels of a slab (152 atoms): 111 s on 16 vCPUs (AMD EPYC)."]}